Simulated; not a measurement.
{"formula": "PbCd2Cl6", "space_group": "P-31m", "property": "effective masses", "method": {"name": "r²SCAN+rVV10 without spin–orbit coupling or phonons, as the bare bands' conductivity masses, averaged over each edge's carriers at 300 K", "program": "The DFT code and BoltzTraP2 26.3.1", "known_error": "Without spin–orbit coupling, masses in compounds of Tl, Pb, Bi, Po or At can be far off, and in our tests on two lead chalcogenides were about four times the measured ones or more."}, "notes": ["A carrier's mass is the harmonic mean over directions.", "The distance to the next band is the least at one k-point, among the states within 0.1 eV of the edge.", "Spin–orbit coupling on its heavy atoms can change the masses markedly.", "Coordinates of k are in the reciprocal axes of the conventional cell.", "The remaining notes are on the crystal's structure and ground state.", "Without spin–orbit coupling, the gap in r²SCAN+rVV10 of a halide of Tl or Pb is typically about 10% too narrow.", "With spin–orbit coupling a gap in r²SCAN+rVV10 is usually too narrow, so it needn't be nearer the real one than the gap without."], "values": {"electron_mass_mₑ": 0.8, "electron_masses_by_direction_mₑ": {"in the ab plane": 1.0, "along c": 0.54}, "electron_density_of_states_mass_mₑ": 2.9, "effective_density_of_conduction_states_at_300_K_per_cm3": 1.2e+20, "conduction_bottom_at": "near k = (0.39, 0.22, 0.32)", "distance_to_the_next_conduction_band_eV": 0.0, "hole_mass_mₑ": 1.2, "hole_masses_by_direction_mₑ": {"in the ab plane": 1.5, "along c": 0.82}, "hole_density_of_states_mass_mₑ": 2.0, "effective_density_of_valence_states_at_300_K_per_cm3": 7.2e+19, "valence_top_at": "near k = (0.33, 0.33, 0.19)", "distance_to_the_next_valence_band_eV": 0.56}, "structure": {"cell": {"a": 6.725, "c": 6.178}, "sites": [["Pb", "1a", 0, 0, 0], ["Cd", "2d", "1/3", "2/3", 0.5], ["Cl", "6k", 0.3577, 0, 0.26]], "relaxed_in": "r²SCAN+rVV10", "starting_structure": "a calculated one from the Alexandria database"}, "ground_state": {"method": "r²SCAN+rVV10", "program": "dft", "energy_above_hull_meV_per_atom": 25, "magnetic_order": "none"}, "run_times": {"this_property": ["r²SCAN+rVV10 single point with band energies, 3 runs (9 atoms, 4×4×4 k-mesh): from 7 s (bands at 2 k-points) to 13 s (bands at 37 k-points) on 4 vCPUs (Intel Xeon), summing to 30 s.", "r²SCAN+rVV10 single point with band energies, 4 runs (9 atoms, 4×4×4 k-mesh): from 6 s (bands at 242 k-points) to 15 s (bands at 185 k-points) on 16 vCPUs (Intel Xeon), summing to 43 s.", "BoltzTraP2, band interpolation and Boltzmann transport (9 atoms, 3 bands, 452 irreducible k-points): 18 s on 4 vCPUs (AMD EPYC).", "Together these used 15 vCPU-minutes."]}}